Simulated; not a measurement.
{"formula": "CaMg14Ti", "space_group": "Pm", "property": "electric field gradients and quadrupole couplings", "method": {"name": "r²SCAN", "program": "dft", "known_error": "In our tests on 74 crystals, none a known magnet or with a U, 83 quadrupole couplings lay typically 10% from the measured ones, but small ones can be far off, and in four salts with nearly degenerate d orbitals Fe's Mössbauer splittings were mostly 1.6 to 3 times too large."}, "notes": ["The gradients are for atoms at rest. Vzz is the tensor's principal value of largest size. A coupling is the size of eQVzz/h, for the isotope's tabulated quadrupole moment Q (Stone, IAEA, INDC(NDS)-0833, 2021). A site's number counts its element's sites in the structure's order.", "The gradients are those of the magnetic state, whose order, uneven filling of the orbitals or slight distortion can give a site a gradient or an asymmetry that the structure's symmetry forbids. Where it makes a site's atoms differ, the largest is given. An NQR line leaves out the hyperfine field of that order, which would split it.", "The remaining notes are on the crystal's structure and ground state.", "A non-collinear magnetic order, of which none was calculated, may be lower.", "r²SCAN can give a metal moments that are too large, or that the real one lacks, and can choose the wrong order."], "caution": "Some of these results are doubtful; see the notes after them.", "values": {"sites": {"Ca": {"Vzz_1e21_V_per_m2": -1.1, "asymmetry": 0.93, "isotope": "43Ca", "quadrupole_coupling_size_MHz": 1.09, "highest_NQR_line_MHz": 0.212}, "Mg1": {"Vzz_1e21_V_per_m2": -1.39, "asymmetry": 0.43, "isotope": "25Mg", "quadrupole_coupling_size_MHz": 6.7, "highest_NQR_line_MHz": 1.95}, "Mg2": {"Vzz_1e21_V_per_m2": -1.2, "asymmetry": 0.14, "isotope": "25Mg", "quadrupole_coupling_size_MHz": 5.76, "highest_NQR_line_MHz": 1.72}, "Mg3": {"Vzz_1e21_V_per_m2": -0.18, "asymmetry": 0.51, "isotope": "25Mg", "quadrupole_coupling_size_MHz": 0.883, "highest_NQR_line_MHz": 0.253}, "Mg4": {"Vzz_1e21_V_per_m2": 0.18, "asymmetry": 0.68, "isotope": "25Mg", "quadrupole_coupling_size_MHz": 0.86, "highest_NQR_line_MHz": 0.24}, "Mg5": {"Vzz_1e21_V_per_m2": -0.3, "asymmetry": 0.52, "isotope": "25Mg", "quadrupole_coupling_size_MHz": 1.43, "highest_NQR_line_MHz": 0.41}, "Mg6": {"Vzz_1e21_V_per_m2": -0.47, "asymmetry": 0.6, "isotope": "25Mg", "quadrupole_coupling_size_MHz": 2.28, "highest_NQR_line_MHz": 0.643}, "Mg7": {"Vzz_1e21_V_per_m2": -0.57, "asymmetry": 0.48, "isotope": "25Mg", "quadrupole_coupling_size_MHz": 2.73, "highest_NQR_line_MHz": 0.785}, "Mg8": {"Vzz_1e21_V_per_m2": -0.42, "asymmetry": 0.71, "isotope": "25Mg", "quadrupole_coupling_size_MHz": 2.03, "highest_NQR_line_MHz": 0.563}, "Mg9": {"Vzz_1e21_V_per_m2": -0.54, "asymmetry": 0.26, "isotope": "25Mg", "quadrupole_coupling_size_MHz": 2.61, "highest_NQR_line_MHz": 0.772}, "Mg10": {"Vzz_1e21_V_per_m2": -0.58, "asymmetry": 0.55, "isotope": "25Mg", "quadrupole_coupling_size_MHz": 2.8, "highest_NQR_line_MHz": 0.798}, "Ti": {"Vzz_1e21_V_per_m2": -1.36, "asymmetry": 0.07, "Vzz_axis": "at 57° to its shortest bond (to Mg)", "isotope": "49Ti", "quadrupole_coupling_size_MHz": 8.14, "highest_NQR_line_MHz": 1.74}}}, "structure": {"cell": {"a": 6.291, "b": 10.288, "c": 6.311, "beta": 114.15}, "sites": [["Ca", "1a", 0, 0, 0], ["Mg", "1a", 0.0287, 0, 0.5082], ["Mg", "1a", 0.5193, 0, 0.4904], ["Mg", "1b", 0.0293, 0.5, 0.9637], ["Mg", "1b", 0.0434, 0.5, 0.468], ["Mg", "1b", 0.53, 0.5, 0.9681], ["Mg", "1b", 0.5477, 0.5, 0.4679], ["Mg", "2c", 0.22, 0.2494, 0.7829], ["Mg", "2c", 0.2408, 0.2582, 0.286], ["Mg", "2c", 0.7061, 0.256, 0.7732], ["Mg", "2c", 0.73, 0.241, 0.2738], ["Ti", "1a", 0.4961, 0, 0.9852]], "relaxed_in": "r²SCAN", "starting_structure": "a calculated one from the Alexandria database"}, "ground_state": {"method": "r²SCAN", "program": "dft", "energy_above_hull_meV_per_atom": 86, "magnetic_order": "antiferromagnetic"}, "notes_on_the_results": {"notes": ["At Ca, Mg1, Mg2, Mg3, Mg4, Mg5, Mg6, Mg7, Mg8, Mg9 and Mg10, a coarser mesh of k-points may change the gradient by up to a quarter, or by 0.04 × 10²¹ V/m² where it is small.", "Where the asymmetry is near 1, Vzz's sign and axis say little.", "The remaining notes are on the crystal's structure and ground state.", "The crystal's relaxation began in space group Amm2 with 16 atoms in the primitive cell, and didn't keep that symmetry."]}, "run_times": {"this_property": ["r²SCAN single point with electric field gradients, 2 runs (32 atoms, spin-polarised): 3.3 min (72 k-points) and 6.1 min (144 k-points) on 16 vCPUs (Intel Xeon)."]}}